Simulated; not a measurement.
{"property": "migration barrier of a dopant or an impurity", "host": "InP", "host_structure": "zinc-blende", "guest": "Al", "defect": "interstitial Al", "charge": 3, "unpaired_electrons": 0, "choice_of_charge": "A rough first look in r²SCAN tried the charges +3 and +1. This one was taken as the lowest of those over part of the gap. It needn't be the stable one at a given Fermi level.", "definition": "The highest point of the lowest path that was found on which the guest can travel without end in at least one direction, counted from the defect's lowest form (a form is a relaxed local minimum), at a fixed charge and spin. As for diffusion in equilibrium, the path needn't pass through that form, though a guest that starts there has to get out of it first. The guest may take a host atom's site while that atom stays beside it (within 3.3 Å for the lowest form, unless the path has a lower one, and about 4.7 Å on the way, or 0.3 Å more in the larger cell). It leaves out the energy to form the defect, and any trapping at others.", "method": "Plane-wave PAW DFT in our DFT code, on the host's r²SCAN lattice, with the supercell fixed and all atoms free. Forms were relaxed from many starts and joined by climbing-image elastic bands, in r²SCAN at 420 eV, in 64 sites with 2×2×2 k-points. The search then went on from its low forms and hops in 216 sites with one mean-value k-point. In all it took 57 relaxations and 33 bands in r²SCAN. r²SCAN's barrier is from single points on the deciding structures, at 520 eV with 2×2×2 k-points. HSE06's adds to each of those the change from r²SCAN to HSE06 in the 64-site cell, where both relaxed the forms and the bands. HSE06 had no search of its own. The barrier has no spin polarisation. Single points at 420 eV, with the searches' k-points, then tested the lowest form and the highest saddle against r²SCAN's triplet and, if that lay under 2.5 eV above, against a start with opposite spins. Warnings about magnetism can come from those. A charged cell has a uniform background, and no correction, which would nearly cancel in a barrier. There is no zero-point, thermal, spin–orbit or added dispersion term.", "known_errors": "Against measured barriers of interstitials, r²SCAN missed 13 in covalent semiconductors, mostly silicon, by 0.11 eV on average (at worst 0.75 too low); 5 of H, Li and He in TiO₂, SnO₂ and In₂O₃ by 0.42 eV on average (at worst 1.15 too low); and 10 loosely measured ones, most in nitrides, by 0.43 eV on average (at worst 1.15 too low). HSE06 did about as well. None was of a halogen or in HfO₂, ZrO₂ or Al₂O₃, and a measured barrier can include trapping or be along a harder direction. The search can miss a lower form or path. A second one, with other random starts and twice the effort, moved 3 of 97 barriers by over 0.1 eV. VASP, on the same structures, came within 0.02 eV of 18 r²SCAN barriers of closed-shell defects in hosts with a gap, on average, and 0.11 at worst.", "migration_barrier_eV": {"r2SCAN": 1.63, "HSE06": 1.69}, "r2SCAN_barrier_is_for_travel": "in all three dimensions", "directions": {"about": "These are r²SCAN's as relaxed, and those by extent count from form A. Directions and planes are in the conventional cell, and stand for their equivalents, which together may span more dimensions than one path does. All but the lowest had a lighter search, and so are upper bounds.", "r2SCAN_barriers_by_extent_of_travel_eV": {"in all three dimensions": 1.64}}, "path": {"about": "Structures and energies here are r²SCAN's as relaxed, before the final single points, and energies count from form A. A letter stands for all of a form's copies by symmetry, and a hop may be taken either way. Up to five of the lowest forms are listed, with those on the path. Other atoms than those named may lie well off their sites.", "forms": {"A": {"r2SCAN_energy_eV": 0.0, "is": "Al between the sites. Nearest to the guest are 4 P at 2.43 Å."}, "B": {"r2SCAN_energy_eV": 0.59, "is": "Al on a site of In, with a displaced In atom 3.1 Å from it. Nearest to the guest are 4 P at 2.37 to 2.49 Å."}, "C": {"r2SCAN_energy_eV": 1.45, "is": "Al on a site of In, with a displaced In atom 2.8 Å from it. Nearest to the guest are 4 P at 2.31 to 2.48 Å and 1 In at 2.79 Å."}, "D": {"r2SCAN_energy_eV": 1.63, "is": "Al between the sites. Nearest to the guest are 3 P at 2.48 to 2.49 Å, 1 In at 2.67 Å and 3 In at 2.99 to 3.00 Å."}}, "hops": [{"hop": 1, "between": ["A", "A"], "largest_moves": "Al by 4.2 Å", "r2SCAN_energies_along_it_eV": [0.0, 0.35, 0.9, 1.45, 1.64, 1.63, 1.53, 1.2, 0.76, 0.22, 0.0], "is_the_highest": true}], "a_sequence_of_hops_that_repeats": [1], "at_the_highest_saddle": "Nearest to the guest are 3 P at 2.47 to 2.61 Å, 1 In at 2.69 Å, 3 In at 2.94 to 3.07 Å and 1 P at 3.02 Å."}, "r2SCAN_as_relaxed_by_sites_in_the_supercell_eV": {"64": 1.58, "216": 1.64, "64, for the larger cell's form and saddle": 1.58}, "structures": {"about": "The cells are the host's r²SCAN ones. The atoms are those within 4.5 Å of the guest, in Å from it, as r²SCAN relaxed them. The saddle needn't lie beside the lowest form.", "space_group": "F-43m (216)", "conventional_cell_ang": [[5.907, 0.0, 0.0], [0.0, 5.907, 0.0], [0.0, 0.0, 5.907]], "supercell_ang": [[0.0, -17.722, 0.0], [-17.722, 0.0, 0.0], [0.0, 0.0, -17.722]], "lowest_form": ["Al 0.00 0.00 0.00", "P 1.40 1.40 1.40", "P -1.40 -1.40 1.40", "P 1.40 -1.40 -1.41", "P -1.40 1.40 -1.40", "In 3.15 0.00 0.00", "In 0.00 0.00 3.15", "In 0.00 -3.15 0.00", "In 0.00 0.00 -3.15", "In -3.16 0.00 0.00", "In 0.00 3.16 0.00"], "highest_saddle": ["Al 0.00 0.00 0.00", "P -0.30 0.10 2.45", "P 2.45 0.10 -0.30", "P -0.30 -2.57 -0.30", "In 1.47 -1.71 1.47", "In 1.16 1.75 -2.07", "In -2.07 1.75 1.16", "P -0.36 2.98 -0.36", "In -1.97 -1.29 -1.97", "P -0.37 0.15 -3.35", "P -3.35 0.15 -0.37"]}, "warnings_in_any_run_including_those_set_aside": {"cutoff_below_recommended": "The cutoff of 420 eV is below the recommended 500 eV.", "neb_end_point": "The first end point is at least 0.744 eV higher than another geometry on the same side of the energy maximum, so the barrier from this end point is underestimated.", "lost_moment": "An atom or the cell lost its initial magnetic moment."}, "run_times": ["a first look at one charge, with several r²SCAN relaxations side by side, in our DFT code (65 atoms): 517 s on 16 vCPUs (AMD EPYC).", "a stretch of the search, which is many r²SCAN relaxations and elastic bands, in our DFT code, 2 runs (65 atoms): 5,660 to 6,258 s each on 16 vCPUs (AMD EPYC).", "r²SCAN single point, in our DFT code, 2 runs (65 atoms): 45 to 46 s each on 16 vCPUs (AMD EPYC).", "a stretch of the search, which is many r²SCAN relaxations and elastic bands, in our DFT code (217 atoms): 4,106 s on 32 vCPUs (AMD EPYC).", "r²SCAN single point, at the higher cutoff and on the finer mesh, in our DFT code, 3 runs (217 atoms): 355 to 398 s each on 16 vCPUs (AMD EPYC).", "relaxations in r²SCAN and then in HSE06, in our DFT code (65 atoms): 259 s on 16 vCPUs (AMD EPYC).", "elastic bands in r²SCAN and then in HSE06, with their ends' relaxations, in our DFT code, 2 runs (65 atoms): 1,393 to 2,250 s each on 16 vCPUs (AMD EPYC, Intel Xeon).", "HSE06 single point, in our DFT code (65 atoms): 205 s on 16 vCPUs (AMD EPYC).", "r²SCAN single points that test a closed shell against spin-polarised states, in our DFT code (217 atoms): 425 s on 32 vCPUs (AMD EPYC).", "r²SCAN and HSE06 single points that test a closed shell against spin-polarised states, in our DFT code, 2 runs (65 atoms): 977 to 1,143 s each on 16 vCPUs (AMD EPYC)."]}